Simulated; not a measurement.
{"formula": "Ge3Sb4O12", "space_group": "I-43d", "property": "infrared spectrum", "method": {"name": "r²SCAN, from the harmonic vibrations at Γ and the Born charges", "program": "dft", "known_error": "In our tests of r²SCAN on 200 measured infrared and Raman lines of 41 crystals, half of the frequencies were within 1.6% and nine in ten within 7%, soft ones worst, but no intensity was compared with a measurement."}, "notes": ["By symmetry, the optical modes are 4A1 + 9E, seen in Raman spectra alone; 14T2, seen in both Raman and infrared spectra; and 5A2 + 14T1, seen in neither.", "Only a few kinds of bond are examined in naming a mode's motion, so it may also stretch others.", "The lines are at their harmonic, transverse frequencies. Stability away from Γ wasn't calculated. Intensities are areas, averaged over directions and for a mole of the formula as it's written. A relative one has the largest as 100, and is null where symmetry forbids the line. Only the main shares of the kinetic energy are given.", "The values leave out spin–orbit coupling.", "The remaining notes are on the crystal's structure and ground state.", "The gap in r²SCAN is typically 20 to 30% too narrow, by our tests."], "structure": {"cell": {"a": 10.553}, "sites": [["Ge", "12a", 0.375, 0, 0.25], ["Sb", "16c", 0.0979, 0.0979, 0.0979], ["O", "48e", 0.0337, 0.1189, 0.6786]], "relaxed_in": "r²SCAN", "starting_structure": "a calculated one from the Materials Project"}, "values": {"infrared_active_lines": 14, "strongest_line_cm-1": 746, "its_intensity_km_per_mol": 6159, "total_intensity_km_per_mol": 16595, "highest_polar_longitudinal_frequency_cm-1": 856, "lines": [{"frequency_cm-1": 66, "symmetry": "T1", "relative_intensity": null, "raman_active": false, "kinetic_energy": "Sb 60%, O 26%"}, {"frequency_cm-1": 73, "symmetry": "T2", "relative_intensity": 1, "raman_active": true, "kinetic_energy": "Sb 55%, Ge 23%, O 21%"}, {"frequency_cm-1": 86, "symmetry": "A2", "relative_intensity": null, "raman_active": false, "kinetic_energy": "Sb 70%, Ge 18%"}, {"frequency_cm-1": 102, "symmetry": "T1", "relative_intensity": null, "raman_active": false, "kinetic_energy": "Sb 56%, Ge 22%, O 22%"}, {"frequency_cm-1": 107, "symmetry": "E", "relative_intensity": null, "raman_active": true, "kinetic_energy": "Sb 65%, Ge 19%, O 15%"}, {"frequency_cm-1": 111, "symmetry": "A1", "relative_intensity": null, "raman_active": true, "kinetic_energy": "Sb 66%, O 34%"}, {"frequency_cm-1": 119, "symmetry": "T1", "relative_intensity": null, "raman_active": false, "kinetic_energy": "O 53%, Sb 41%"}, {"frequency_cm-1": 120, "symmetry": "T2", "relative_intensity": 0, "raman_active": true, "kinetic_energy": "Sb 44%, Ge 30%, O 25%"}, {"frequency_cm-1": 129, "symmetry": "T2", "relative_intensity": 0, "raman_active": true, "kinetic_energy": "Sb 51%, O 37%"}, {"frequency_cm-1": 133, "symmetry": "E", "relative_intensity": null, "raman_active": true, "kinetic_energy": "O 85%", "motion": "turns GeO₄ groups"}, {"frequency_cm-1": 150, "symmetry": "T1", "relative_intensity": null, "raman_active": false, "kinetic_energy": "O 68%, Sb 30%"}, {"frequency_cm-1": 160, "symmetry": "T2", "relative_intensity": 14, "raman_active": true, "kinetic_energy": "O 43%, Sb 35%, Ge 21%"}, {"frequency_cm-1": 161, "symmetry": "T1", "relative_intensity": null, "raman_active": false, "kinetic_energy": "O 36%, Sb 32%, Ge 32%"}, {"frequency_cm-1": 176, "symmetry": "E", "relative_intensity": null, "raman_active": true, "kinetic_energy": "Sb 77%, O 22%"}, {"frequency_cm-1": 180, "symmetry": "T1", "relative_intensity": null, "raman_active": false, "kinetic_energy": "O 52%, Sb 32%, Ge 17%"}, {"frequency_cm-1": 202, "symmetry": "T2", "relative_intensity": 7, "raman_active": true, "kinetic_energy": "O 80%"}, {"frequency_cm-1": 210, "symmetry": "T1", "relative_intensity": null, "raman_active": false, "kinetic_energy": "O 66%, Ge 29%"}, {"frequency_cm-1": 238, "symmetry": "E", "relative_intensity": null, "raman_active": true, "kinetic_energy": "O 89%", "motion": "bends GeO₄ groups"}, {"frequency_cm-1": 243, "symmetry": "T2", "relative_intensity": 0, "raman_active": true, "kinetic_energy": "O 83%", "motion": "bends GeO₄ groups"}, {"frequency_cm-1": 250, "symmetry": "A1", "relative_intensity": null, "raman_active": true, "kinetic_energy": "O 69%, Sb 31%", "motion": "turns GeO₄ groups"}, {"frequency_cm-1": 262, "symmetry": "A2", "relative_intensity": null, "raman_active": false, "kinetic_energy": "O 62%, Ge 36%", "motion": "bends GeO₄ groups"}, {"frequency_cm-1": 276, "symmetry": "T2", "relative_intensity": 6, "raman_active": true, "kinetic_energy": "O 62%, Ge 32%", "motion": "bends GeO₄ groups"}, {"frequency_cm-1": 283, "symmetry": "T1", "relative_intensity": null, "raman_active": false, "kinetic_energy": "O 82%, Sb 17%"}, {"frequency_cm-1": 300, "symmetry": "E", "relative_intensity": null, "raman_active": true, "kinetic_energy": "Ge 60%, Sb 24%, O 16%"}, {"frequency_cm-1": 305, "symmetry": "T2", "relative_intensity": 9, "raman_active": true, "kinetic_energy": "O 46%, Ge 37%, Sb 18%"}, {"frequency_cm-1": 333, "symmetry": "A2", "relative_intensity": null, "raman_active": false, "kinetic_energy": "O 40%, Ge 34%, Sb 26%"}, {"frequency_cm-1": 376, "symmetry": "A1", "relative_intensity": null, "raman_active": true, "kinetic_energy": "O 99%", "motion": "bends GeO₄ groups"}, {"frequency_cm-1": 379, "symmetry": "T2", "relative_intensity": 77, "raman_active": true, "kinetic_energy": "O 79%, Ge 17%", "motion": "bends GeO₄ groups"}, {"frequency_cm-1": 385, "symmetry": "A2", "relative_intensity": null, "raman_active": false, "kinetic_energy": "O 99%", "motion": "bends GeO₄ groups"}, {"frequency_cm-1": 387, "symmetry": "T1", "relative_intensity": null, "raman_active": false, "kinetic_energy": "O 91%", "motion": "bends GeO₄ groups"}, {"frequency_cm-1": 403, "symmetry": "E", "relative_intensity": null, "raman_active": true, "kinetic_energy": "O 95%", "motion": "bends GeO₄ groups"}, {"frequency_cm-1": 411, "symmetry": "T1", "relative_intensity": null, "raman_active": false, "kinetic_energy": "O 60%, Ge 30%"}, {"frequency_cm-1": 411, "symmetry": "T2", "relative_intensity": 4, "raman_active": true, "kinetic_energy": "O 62%, Ge 28%"}, {"frequency_cm-1": 417, "symmetry": "E", "relative_intensity": null, "raman_active": true, "kinetic_energy": "O 91%", "motion": "bends GeO₄ groups"}, {"frequency_cm-1": 454, "symmetry": "T2", "relative_intensity": 3, "raman_active": true, "kinetic_energy": "O 76%, Ge 16%"}, {"frequency_cm-1": 465, "symmetry": "T1", "relative_intensity": null, "raman_active": false, "kinetic_energy": "O 70%, Ge 21%", "motion": "bends GeO₄ groups"}, {"frequency_cm-1": 725, "symmetry": "T2", "relative_intensity": 37, "raman_active": true, "kinetic_energy": "O 87%", "motion": "stretches Ge–O antisymmetrically"}, {"frequency_cm-1": 737, "symmetry": "E", "relative_intensity": null, "raman_active": true, "kinetic_energy": "O 89%", "motion": "stretches Ge–O antisymmetrically"}, {"frequency_cm-1": 744, "symmetry": "T1", "relative_intensity": null, "raman_active": false, "kinetic_energy": "O 89%", "motion": "stretches Ge–O antisymmetrically"}, {"frequency_cm-1": 746, "symmetry": "T2", "relative_intensity": 100, "raman_active": true, "kinetic_energy": "O 89%", "motion": "stretches Ge–O antisymmetrically"}, {"frequency_cm-1": 791, "symmetry": "T1", "relative_intensity": null, "raman_active": false, "kinetic_energy": "O 89%", "motion": "stretches Ge–O antisymmetrically"}, {"frequency_cm-1": 814, "symmetry": "T2", "relative_intensity": 11, "raman_active": true, "kinetic_energy": "O 88%", "motion": "stretches Ge–O antisymmetrically"}, {"frequency_cm-1": 835, "symmetry": "A2", "relative_intensity": null, "raman_active": false, "kinetic_energy": "O 87%", "motion": "stretches Ge–O antisymmetrically"}, {"frequency_cm-1": 843, "symmetry": "A1", "relative_intensity": null, "raman_active": true, "kinetic_energy": "O 99%", "motion": "stretches Ge–O symmetrically"}, {"frequency_cm-1": 847, "symmetry": "E", "relative_intensity": null, "raman_active": true, "kinetic_energy": "O 98%", "motion": "stretches Ge–O symmetrically"}, {"frequency_cm-1": 849, "symmetry": "T1", "relative_intensity": null, "raman_active": false, "kinetic_energy": "O 97%", "motion": "stretches Ge–O symmetrically"}]}, "ground_state": {"method": "r²SCAN", "program": "dft", "energy_above_hull_meV_per_atom": 8, "magnetic_order": "none"}, "notes_on_the_results": {"notes": ["The Born charges, as means over directions and each element's atoms, are 3.78 for Ge, 3.84 for Sb and −2.23 for O. A line's dipole needn't follow from the mean Born charges, since their principal values run from −3.57 to −1.00 for O. A flat surface's strongest phonon polariton, at which the permittivity is −1, lies at 838 cm⁻¹."]}, "run_times": {"this_property": ["r²SCAN DFPT Γ-point phonons, permittivity and Born charges with their ground state (38 atoms, 3×3×3 k-mesh, further k-points of its own for the field's response): 1.9 min on 16 vCPUs (AMD EPYC)."]}}